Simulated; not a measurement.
{"formula": "Ba6SnTe3I2", "space_group": "C2/m", "property": "relaxed structure and formation energy", "method": {"name": "r²SCAN+rVV10", "program": "dft"}, "notes": ["A learned potential took the relaxation's first steps, and DFT finished it. No distortion of lower symmetry was looked for, except any that an order of spins or orbitals brings, so the crystal may be unstable against one.", "The values with spin–orbit coupling rest on a further run, with no atom moved. All the others leave it out.", "The hull is built from a list of measured and predicted phases of these elements, in the same method. Most of those were relaxed by a learned potential and then loosely by DFT, which in a few left the potential's cell as it was.", "A label such as Ba1 counts that element's sites, in the structure's order.", "Our list of phases has no other structure of this formula, so none was compared."], "caution": "Some of these results are doubtful; see the notes after them.", "structure": {"cell": {"a": 8.685, "b": 14.979, "c": 8.633, "beta": 109.33}, "sites": [["Ba", "4i", 0.2269, 0, 0.7412], ["Ba", "8j", 0.2427, 0.1575, 0.2555], ["Sn", "2a", 0, 0, 0], ["Te", "2d", 0, 0.5, 0.5], ["Te", "4h", 0, 0.1744, 0.5], ["I", "4g", 0, 0.3349, 0]], "relaxed_in": "r²SCAN+rVV10", "before_relaxation": {"source": "a calculated one from the Alexandria database", "space_group": "C2/m", "cell": {"a": 8.796, "b": 15.184, "c": 8.724, "beta": 109.49}, "sites": [["Ba", "4i", 0.2254, 0, 0.7416], ["Ba", "8j", 0.2422, 0.1567, 0.2568], ["Sn", "2a", 0, 0, 0], ["Te", "2d", 0, 0.5, 0.5], ["Te", "4h", 0, 0.1739, 0.5], ["I", "4g", 0, 0.3346, 0]]}}, "values": {"formation_energy_eV_per_atom": -1.782, "energy_above_hull_meV_per_atom": 4, "cohesive_energy_eV_per_atom": 4.05, "band_gap_eV": 0.31, "gap_is_direct": false, "least_direct_gap_eV": 0.36, "density_g_per_cm3": 4.95, "volume_Å3_per_atom": 44.16, "magnetic_order": "none", "formation_energy_with_spin_orbit_eV_per_atom": -1.776, "band_gap_with_spin_orbit_eV": 0.27, "least_direct_gap_with_spin_orbit_eV": 0.32, "dimensions_of_bonding": 3, "is_polar": false, "nearest_neighbours_Å": {"Ba–Sn": 3.43, "Ba–Te": 3.45, "Ba–I": 3.62}, "neighbours": {"Ba1": "1 Sn at 3.43 Å, 3 Te (2 at 3.51 and 1 at 3.64 Å) and 2 I at 3.64 Å", "Ba2": "1 Sn at 3.43 Å, 3 Te (2 at 3.45 and 1 at 3.56 Å) and 2 I at 3.62 and 3.65 Å", "Sn": "6 Ba at 3.43 Å [octahedron, angles 87 to 93°]", "Te1": "6 Ba (4 at 3.45 and 2 at 3.64 Å)", "Te2": "6 Ba (2 at 3.45, 2 at 3.51 and 2 at 3.56 Å)", "I": "6 Ba (2 at 3.62, 2 at 3.64 and 2 at 3.65 Å)"}, "lowest_mixture_of_other_formulas": [{"formula": "Ba6Te5I", "space_group": "C2/m", "share_of_atoms": 0.333, "formation_energy_eV_per_atom": -2.051, "structure_is_from": "Alexandria"}, {"formula": "Ba6SnTe2I3", "space_group": "C2/m", "share_of_atoms": 0.333, "formation_energy_eV_per_atom": -1.718, "structure_is_from": "Alexandria"}, {"formula": "Ba5Sn2Te2", "space_group": "Cmce", "share_of_atoms": 0.25, "formation_energy_eV_per_atom": -1.42, "structure_is_by_analogy": true}, {"formula": "BaI2", "space_group": "Pnma", "share_of_atoms": 0.083, "formation_energy_eV_per_atom": -2.096, "structure_is_from": "the Materials Project"}], "energy_above_that_mixture_meV_per_atom": 4}, "notes_on_the_results": {"notes": ["With a gap as narrow as this crystal's, r²SCAN+rVV10 can put the wrong valley lowest, as it does in Ge.", "Through its 3 Te and 2 I, each Ba shares edges with 8 Ba, and corners with 9 Ba (Ba–Te/I–Ba 85 to 180°). That count leaves out Sn.", "The formation energy is relative to bcc Ba, grey Sn, trigonal Te and solid I₂.", "No lower state came from starting with parallel or opposed spins.", "The band gap is indirect, from Γ to the zone-boundary point k = (0, 1, 0). The least direct gap lies at the zone-boundary point k = (0.5, 0.5, −0.5). Here k is in the reciprocal axes of the conventional cell.", "Spin–orbit coupling changes the gap by at most a third, and on average narrows the direct gaps by under a third of the least one, so the bands are taken not to be inverted by it.", "In r²SCAN+rVV10, a gap as narrow as this crystal's is often half the real one, or less."], "on_the_method": {"known_error": "On compounds with a large volume per atom in our tests, it missed measured formation enthalpies by 0.06 eV per atom and volumes by 1.7% on average. Its competing phases and elements may have used any of our builds. Put on one zero, their energies agreed within 0.13 meV per atom in nine of ten, but about one magnetic run in fifty ended in another state."}}, "run_times": {"relaxation_and_ground_state": ["The learned potential PET-MAD, first guess at the structure, which DFT may not use (12 atoms): 10 s on 4 vCPUs (AMD EPYC).", "r²SCAN+rVV10 single point, 7 runs (spin-polarised): from 8 s (12 atoms, 3×3×3 k-mesh, light settings) to 27 s (24 atoms, 12 k-points, light settings) on 16 vCPUs (Intel Xeon), summing to 1.8 min.", "r²SCAN+rVV10 single point, 5 runs (12 atoms): from 17 s (24 k-points, light settings) to 22 s (36 k-points, light settings) on 4 vCPUs (Intel Xeon), summing to 98 s.", "r²SCAN+rVV10 relaxation, 2 runs (12 atoms): 15 s (80 k-points, 2 steps) and 30 s (36 k-points, 6 steps) on 16 vCPUs (Intel Xeon).", "r²SCAN+rVV10 single point with band energies, 2 runs (12 atoms, 48 k-points): 16 s (bands at 17 k-points) and 26 s (bands at 75 k-points) on 16 vCPUs (Intel Xeon).", "r²SCAN+rVV10+SOC single point with band energies, 2 runs (12 atoms, 3×3×3 k-mesh): 18 s (bands at 9 k-points) and 46 s (with a search for the band edges over many further k-points) on 16 vCPUs.", "Together these used 76 vCPU-minutes."]}}